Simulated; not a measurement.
{"formula": "Gd3Al5O12", "space_group": "Ia-3d", "property": "lattice thermal conductivity", "of": {"temperature_K": 600}, "method": {"name": "the phonons' Boltzmann equation with three-phonon, four-phonon and isotope scattering but none by spins, and wave-like tunnelling between branches, on forces from r²SCAN", "program": "The DFT code, phono3py 4.13 and FourPhonon 1.3, with our own scripts for the force constants", "known_error": "Our test against measurement left out runs that failed such a check."}, "notes": ["The crystal is taken as perfectly ordered, and any mixing of its elements on one kind of site, as in a solid solution, would usually lower the conductivity, and greatly if their masses differ widely.", "Wavevectors q are in the reciprocal axes of the conventional cell.", "The remaining notes are on the crystal's structure and ground state.", "The gap in r²SCAN is typically 20 to 30% too narrow, by our tests.", "r²SCAN can choose the wrong magnetic order, or give one to a crystal that really has none."], "caution": "Some of these results are doubtful; see the notes after them.", "values": {"conductivity_W_per_m_K": null}, "structure": {"cell": {"a": 12.107}, "sites": [["Gd", "24c", 0.125, 0, 0.25], ["Al", "16a", 0, 0, 0], ["Al", "24d", 0.375, 0, 0.25], ["O", "96h", 0.0317, 0.049, 0.6483]], "relaxed_in": "r²SCAN", "starting_structure": "a calculated one from the Materials Project"}, "ground_state": {"method": "r²SCAN", "program": "dft", "energy_above_hull_meV_per_atom": 0, "magnetic_order": "antiferromagnetic", "kind_of_order_is_decided_in_this_method": false}, "notes_on_the_results": {"notes": ["The conductivity isn't settled, since the mesh of phonons is too coarse for it.", "The solution itself came to 4.51 W/(m K), as a mean over directions. That and the figures below may be far off, and count as no values. The force constants were fitted to the forces in 18 randomly displaced supercells, with Born charges found by perturbation theory with PBEsol, on the crystal as relaxed in that.", "The forces are those of the antiferromagnetic state that was calculated, at 0 K. Its spins then have less symmetry than the crystal, so the fit averages the force constants over their domains, and misses the harmonic forces by 0.5%. Heat that the spins carry is left out, and so is their scattering of phonons. That scattering would lower the lattice's part, above all where the spins are disordered. In our test at 300 K, MnF₂, MnO and MnTe, and NiO and Fe₂O₃ with a U, came out at 0.7 to 1.4 times their measured conductivities, but Cr₂O₃ at 3.4 times.", "The heat capacity is 3.38 MJ/(m³ K). In displacements as large as classical thermal motion's, the cubic forces are 18% of the harmonic ones. The strongest bonds set that figure, which says little of a loosely held atom. Over all the modes, most of which carry little heat, the phonons' widths are on average 2.9% of their frequencies. Four-phonon collisions make 5% of the scattering of those that carry the heat.", "Half of the heat is carried by phonons below 55 cm⁻¹, and nine tenths below 165, in a spectrum that reaches 850. Half is carried by free paths of over 96 nm, in modes that hold 0.13% of the heat capacity. Half is carried by phonons that are faster than 3.7 km/s, and half by those that live longer than 15 ps. These medians follow whichever modes still carry the heat, so more scattering can raise them.", "By frequency, in steps of 50 cm⁻¹ from zero, the shares of the heat are 36, 49, 3, 3, 1, 1, 1 and 1%, with 4% above 400. By branch, counted from the lowest at each wavevector, the first 6 carry 40, 18, 26, 1, 0 and 0%, and the other 234 together 15%.", "These are the 8 modes with the largest shares of the heat on this mesh of 125 wavevectors, each with its number of equivalent wavevectors, its frequency, speed and lifetime, and their joint share: branch 1 at q = (1/5, 1/5, 0), ×12, 32 cm⁻¹, 4.0 km/s, 58 ps, 23.0%; branch 3 at q = (1/5, 1/5, 0), ×12, 56 cm⁻¹, 6.7 km/s, 20 ps, 21.9%; branch 1 at q = (2/5, 1/5, 1/5), ×24, 54 cm⁻¹, 3.5 km/s, 13 ps, 6.0%; branch 2 at q = (1/5, 1/5, 0), ×12, 33 cm⁻¹, 4.1 km/s, 12 ps, 5.1%; branch 2 at q = (2/5, 1/5, 1/5), ×24, 55 cm⁻¹, 3.6 km/s, 9.5 ps, 4.5%; branch 1 at q = (2/5, 0, 0), ×6, 45 cm⁻¹, 3.7 km/s, 29 ps, 4.2%; branch 2 at q = (2/5, 0, 0), ×6, 45 cm⁻¹, 3.7 km/s, 29 ps, 4.2%; branch 1 at q = (3/5, 1/5, 0), ×24, 67 cm⁻¹, 3.0 km/s, 10 ps, 3.1%. The modes nearest Γ also stand for the longer waves that the mesh misses, so their shares, and those of the lowest frequencies, depend on the mesh.", "It would be 4% higher without four-phonon scattering, 4% higher with one isotope of each element, and the same by relaxation times. Tunnelling between modes gives 27% of it, or 1.2 W/(m K), which is left out of the shares of the heat above. Tunnelling isn't calculated again for any figure in grains, with one isotope or without four-phonon scattering. Our own correction for the longest sound waves, which phono3py's mesh samples poorly, gives 18% of the conductivity. In grains of 100 nm, whose walls scatter every phonon, it is 2.99 W/(m K), or 66% as much.", "A separate calculation of its harmonic spectrum, by frozen waves, found no imaginary mode at its own wavevectors.", "The remaining notes are on the crystal's structure and ground state.", "The magnetic order is undecided, since the lowest states are too close to rank with confidence.", "The gap depends on the order: in r²SCAN and on the same k-points, another state, with a net moment of 7.0 μB per formula unit, has a gap that is 0.13 eV narrower."]}, "run_times": {"this_property": ["Drawing of randomly displaced supercells: 5 s on 4 vCPUs (AMD EPYC).", "r²SCAN single point, 22 runs (spin-polarised): from 56 s (320 atoms, 1 k-point) to 4.4 min (400 atoms, 2 k-points) on 16 vCPUs, summing to 56 min.", "PBEsol single point, 2 runs (80 atoms, spin-polarised): 39 s (3×3×3 k-mesh) and 51 s (45 k-points) on 16 vCPUs (AMD EPYC).", "PBEsol relaxation (80 atoms, 3×3×3 k-mesh, spin-polarised, 7 steps): 59 s on 16 vCPUs (AMD EPYC).", "PBEsol single point with band energies, 2 runs (80 atoms, 45 k-points, spin-polarised): 88 s (bands at 16 k-points) and 2.2 min (bands at 30 k-points) on 16 vCPUs (AMD EPYC).", "PBEsol DFPT permittivity and Born charges with their ground state (80 atoms, 16 k-points, 16-point k-mesh for the field's response in a reduced basis, spin-polarised): 14 min on 32 vCPUs (AMD EPYC).", "phono3py and FourPhonon, phonon Boltzmann transport with three-phonon scattering and randomly sampled four-phonon processes, after a fit of force constants to given forces (80 atoms, 125 three-phonon q-points): 13 min on 32 vCPUs (AMD EPYC).", "Together these used 30 vCPU-hours."]}}